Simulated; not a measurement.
{"formula": "Ca5PuS6", "space_group": "C2/m", "property": "band gap", "method": {"name": "HSE06, without phonons or spin–orbit coupling", "program": "dft"}, "notes": ["HSE06 exaggerates a metal's splitting of the spins, and can make a half-metal of one that really has no such gap, or no moments.", "The calculation keeps the crystal's symmetry, so it could miss a gap that needs orbitals or charges to order, or atoms to pair.", "The remaining notes are on the crystal's structure and ground state.", "A partly filled 5f shell has several states in r²SCAN, and a calculation can end in one that is up to 0.1 eV per atom above the lowest, with another gap and another ranking of the magnetic orders. In our tests, r²SCAN's volumes for metals with moments on plutonium ran from 6% too small to 10% too large.", "The ground state's moments on plutonium are the spins alone, without the orbital moments that spin–orbit coupling brings. The real moments on plutonium, and their order, may be quite different, and in many such metals they vanish.", "DFT can miss strong correlation in the 5f bands of plutonium, so the real states at the Fermi level may be quite different.", "r²SCAN can give a metal moments that are too large, or that the real one lacks, and can choose the wrong order."], "caution": "Some of these results are doubtful; see the notes after them.", "structure": {"cell": {"a": 6.984, "b": 12.119, "c": 6.995, "beta": 109.52}, "sites": [["Ca", "2a", 0, 0, 0], ["Ca", "4g", 0, 0.3332, 0], ["Ca", "4h", 0, 0.167, 0.5], ["Pu", "2d", 0, 0.5, 0.5], ["S", "4i", 0.2488, 0, 0.7509], ["S", "8j", 0.2509, 0.3327, 0.7509]], "relaxed_in": "r²SCAN", "starting_structure": "a calculated one from the Alexandria database"}, "values": {"band_gap_eV": 0.0, "gap_of_one_spin_eV": 3.4}, "ground_state": {"method": "r²SCAN", "program": "dft", "energy_above_hull_meV_per_atom": 43, "band_gap_eV": 0.0, "band_gap_with_spin_orbit_eV": 0.0, "magnetic_order": "ferromagnetic", "kind_of_order_is_decided_in_this_method": false}, "notes_on_the_results": {"notes": ["It is a half-metal in HSE06: the minority spin has a gap of 3.40 eV, with the Fermi level about 3.1 eV above the gap's lower edge.", "In r²SCAN it isn't a half-metal.", "The remaining notes are on the crystal's structure and ground state.", "The magnetic order is undecided, since the lowest states are too close to rank with confidence."], "on_the_method": {"known_error": "In our tests HSE06 and r²SCAN disagreed on which magnets are half-metals, as on Co₂MnSi and Co₂FeSi, and we have no test of one spin's gap against measurement."}}, "run_times": {"this_property": ["HSE06 single point with band energies (12 atoms, 4×4×4 k-mesh, bands at 6 k-points, spin-polarised): 13 min on 16 vCPUs (AMD EPYC).", "HSE06 single point with band energies (12 atoms, 4×4×4 k-mesh, bands at 6 k-points, spin-polarised): 4.5 min on 32 vCPUs (Intel Xeon).", "PBEsol+U single point, 4 runs (12 atoms, 12 k-points, spin-polarised): 8 to 52 s each on 4 vCPUs (Intel Xeon), summing to 83 s.", "PBEsol+U search for the lowest filling of the orbitals (12 atoms, 12 k-points, spin-polarised, light settings): 29 s on 4 vCPUs (Intel Xeon).", "Together these used 6.0 vCPU-hours."]}}